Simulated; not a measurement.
{"formula": "Mg2Si2AsP3", "space_group": "C2", "property": "point defect", "of": {"defect": "Si on Mg's site"}, "method": {"name": "HSE06 supercell at one k-point, with the atoms held where r²SCAN left them after a search in PBEsol, and corrected for its size", "program": "VASP 6.6.1, with our DFT code for the band gap and the permittivities, and pydefect 0.10.1 for the correction", "known_error": "This sort of defect wasn't checked systematically, but donors' levels deeper than 0.1 eV were 0.3 eV from measured ones on average, and anion vacancies' 0.5 eV."}, "notes": ["Charges from +2 to −2 were calculated, in a supercell of 48 atoms whose images lie 10.5 Å apart. There, at one mean-value k-point, away from Γ, VASP relaxed 17 defect structures with PBEsol, and then, with r²SCAN, the best at each charge that the defect held. A relaxation stops, often at its first step in the second functional, once it is predicted to gain under 4 meV more in the first or 8 meV in the second, and that gain is counted. One that runs out of steps may have up to 50 meV left. The size correction (after Kumagai and Oba) uses a static permittivity of 10.2 to 10.6 by axis.", "Only the nearest neighbours are listed, so longer bonds may be left out.", "The remaining notes are on the crystal's structure and ground state.", "The gap in r²SCAN is typically 20 to 30% too narrow, by our tests."], "structure": {"cell": {"a": 11.771, "b": 5.752, "c": 5.788, "beta": 118.86}, "sites": [["Mg", "4c", 0.129, 0, 0.8723], ["Si", "4c", 0.127, 0.512, 0.3821], ["As", "2a", 0, 0.2937, 0], ["P", "2b", 0, 0.7171, 0.5], ["P", "4c", 0.2502, 0.2594, 0.7063]], "relaxed_in": "r²SCAN", "starting_structure": "a calculated one from the Open Quantum Materials Database"}, "values": {"host_band_gap_eV": 1.93, "stable_charges": [2, 1, 0], "transition_levels": [{"charges": "+2/+1", "above_valence_band_eV": 1.29, "below_conduction_band_eV": 0.65}, {"charges": "+1/0", "above_valence_band_eV": 1.53, "below_conduction_band_eV": 0.4}]}, "ground_state": {"method": "r²SCAN", "program": "our DFT code", "energy_above_hull_meV_per_atom": 3, "magnetic_order": "none"}, "notes_on_the_results": {"notes": ["VASP then ran HSE06 on four of the defect's structures and on the perfect cell, with the atoms held. Those are the states that were stable in r²SCAN or might become so, and the hybrid hasn't tested any other charge. The valence-band top is the perfect cell's highest level, moved by r²SCAN's step from its k-point to the true top, and the gap of 1.9 eV is HSE06's by our DFT code.", "As the Fermi level rises through the gap, the defect's charge goes from +2 to +1, then 0. (+2/+1) lies 1.29 eV above the valence-band top and 0.65 eV below the conduction-band bottom. (+1/0) lies 1.53 eV above the valence-band top and 0.40 eV below the conduction-band bottom. No negative state was found to be stable in the gap (though the crossing (0/−1) lies only 0.47 eV inside the conduction band).", "Counting from the valence-band top, the study from r²SCAN's energies, in the same gap, has (+2/+1) at 1.22 eV; (+1/0) at 1.55 eV.", "At a charge of +2, it has 3 P at 2.36 Å and 1 As at 2.45 Å, where Mg had 3 P at 2.55 Å and 1 As at 2.61 Å. At a charge of +1, with one unpaired electron and 64% of the atoms' spin on one Si and two P, it has 3 P at 2.38 Å and 1 As at 2.47 Å, where Mg had 3 P at 2.55 Å and 1 As at 2.61 Å. At a charge of 0, it has 3 P at 2.41 to 2.46 Å and 1 As at 2.54 Å, where Mg had 3 P at 2.55 Å and 1 As at 2.61 Å, and lies 0.4 Å off the site."]}, "run_times": {"this_property": ["Our DFT code, r²SCAN single point (8 atoms, 60 k-points): 11 s on 4 vCPUs (AMD EPYC).", "Our DFT code, HSE06 single point with band energies (8 atoms, 60 k-points, bands at 4 k-points): 62 s on 16 vCPUs (AMD EPYC).", "Our DFT code, r²SCAN single point with band energies (8 atoms, 5×5×5 k-mesh, bands at 4 k-points): 10 s on 4 vCPUs (AMD EPYC).", "Our DFT code, r²SCAN DFPT Γ-point phonons, permittivity and Born charges with their ground state (8 atoms, 96 k-points, further k-points of its own for the field's response): 38 s on 16 vCPUs (AMD EPYC).", "pydefect, finite-size charge corrections, 19 runs: 2 to 3 s each on 4 vCPUs (AMD EPYC), summing to 46 s.", "Its runs, timed or not, include those on the perfect crystal, and the semilocal search for the defect's structures."]}}